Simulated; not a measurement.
{"formula": "CuZn2GaTe4", "space_group": "I-42m", "property": "lattice thermal conductivity", "of": {"temperature_K": 300}, "method": {"name": "the phonons' Boltzmann equation with three-phonon, four-phonon and isotope scattering, and wave-like tunnelling between branches, on forces from r²SCAN+rVV10", "program": "The DFT code, phono3py 4.13 and FourPhonon 1.3, with our own scripts for the force constants", "known_error": "In our test of r²SCAN near 300 K on 44 crystals that are bonded in three dimensions, it lay typically 13% above single crystals' measured values and 50% above polycrystals', and one in ten was off by a factor of 2."}, "notes": ["The crystal is taken as perfectly ordered, and any mixing of its elements on one kind of site, as in a solid solution, would usually lower the conductivity, and greatly if their masses differ widely.", "The conductivity is a mean over directions, for the perfect lattice as it is at 0 K, whether or not that survives to this temperature.", "The force constants were fitted to the forces in 140 randomly displaced supercells, with Born charges found by perturbation theory with r²SCAN.", "The strongest bonds set the cubic forces' share, which says little of a loosely held atom.", "The carriers' medians are weighted by the heat that each mode carries, and that of the free path needn't be the product of the other two. These medians follow whichever modes still carry the heat, so more scattering can raise them.", "Branches are counted from the lowest at each wavevector.", "The phonons' mesh has 1,210 wavevectors, and a listed mode's share of the heat is that of all its equivalent wavevectors together. The modes nearest Γ also stand for the longer waves that the mesh misses, so their shares, and those of the lowest frequencies, depend on the mesh. The four-phonon rates are sampled at random, so the lifetime and share of a mode that is scattered mostly that way can be far off.", "Tunnelling between branches is in the conductivity, and is left out of the shares of the heat and of the medians.", "The grains' walls are taken to scatter every phonon. The values by axis within one grain have the bulk crystal's tunnelling.", "Wavevectors q are in the reciprocal axes of the conventional cell.", "The values leave out spin–orbit coupling.", "The remaining notes are on the crystal's structure and ground state.", "r²SCAN+rVV10 puts Cu's and Ag's filled d levels too high, so such a compound's gap is typically 0.6 to 1.1 eV too narrow, and can close.", "With spin–orbit coupling a gap in r²SCAN+rVV10 is usually too narrow, so it needn't be nearer the real one than the gap without."], "structure": {"cell": {"a": 6.041, "c": 12.051}, "sites": [["Cu", "2a", 0, 0, 0], ["Zn", "4d", 0, 0.5, 0.25], ["Ga", "2b", 0, 0, 0.5], ["Te", "8i", 0.245, 0.245, 0.1228]], "relaxed_in": "r²SCAN+rVV10", "starting_structure": "a calculated one from the Materials Project"}, "values": {"conductivity_W_per_m_K": 13, "conductivity_by_axis_W_per_m_K": {"a": 13, "b": 13, "c": 13}, "isotopically_pure_conductivity_W_per_m_K": 13, "conductivity_in_100_nm_grains_W_per_m_K": 5.3, "conductivity_by_axis_within_one_100_nm_grain_W_per_m_K": {"a": 5.5, "b": 5.5, "c": 4.9}, "frequency_below_which_heat_is_carried_in_100_nm_grains_cm-1": {"50%": 50, "90%": 94}, "percent_of_heat_by_the_lowest_three_branches_in_100_nm_grains": 55, "lattice_thermal_diffusivity_mm2_per_s": 9.1, "isochoric_heat_capacity_MJ_per_m3_K": 1.45, "heat_carriers": {"median_free_path_nm": 190, "median_speed_km_per_s": 2.1, "median_lifetime_ps": 92, "percent_of_heat_capacity_that_carries_half_the_heat": 1.1}, "frequency_below_which_heat_is_carried_cm-1": {"50%": 34, "90%": 74}, "percent_of_heat_by_frequency_cm-1": {"0 to 20": 21, "20 to 30": 21, "30 to 40": 19, "40 to 50": 15, "50 to 60": 6, "60 to 70": 6, "70 to 80": 4, "80 to 90": 3, "90 to 100": 2, "over 100": 4}, "percent_of_heat_by_branch": {"1": 30, "2": 26, "3": 22, "4": 2, "5": 2, "6": 4, "7 to 24": 14}, "modes_that_carry_the_most_heat": [{"branch": 3, "at": "q = (1/11, 0, 0)", "equivalent_wavevectors": 4, "frequency_cm-1": 18, "speed_km_per_s": 3.6, "lifetime_ps": 390, "percent_of_heat": 4.3}, {"branch": 3, "at": "q = (1/11, 0, 1/5)", "equivalent_wavevectors": 8, "frequency_cm-1": 30, "speed_km_per_s": 3.9, "lifetime_ps": 170, "percent_of_heat": 3.8}, {"branch": 1, "at": "q = (1/11, 0, 0)", "equivalent_wavevectors": 4, "frequency_cm-1": 12, "speed_km_per_s": 2.3, "lifetime_ps": 710, "percent_of_heat": 3.2}, {"branch": 3, "at": "q = (0, 0, 1/5)", "equivalent_wavevectors": 2, "frequency_cm-1": 20, "speed_km_per_s": 3.6, "lifetime_ps": 440, "percent_of_heat": 2.8}, {"branch": 1, "at": "q = (1/11, 0, 1/5)", "equivalent_wavevectors": 8, "frequency_cm-1": 12, "speed_km_per_s": 1.6, "lifetime_ps": 520, "percent_of_heat": 2.2}, {"branch": 3, "at": "q = (1/11, 1/11, 0)", "equivalent_wavevectors": 4, "frequency_cm-1": 28, "speed_km_per_s": 3.9, "lifetime_ps": 200, "percent_of_heat": 2.1}, {"branch": 2, "at": "q = (1/11, 0, 1/5)", "equivalent_wavevectors": 8, "frequency_cm-1": 18, "speed_km_per_s": 2.4, "lifetime_ps": 230, "percent_of_heat": 2.1}, {"branch": 2, "at": "q = (1/11, 0, 0)", "equivalent_wavevectors": 4, "frequency_cm-1": 12, "speed_km_per_s": 2.3, "lifetime_ps": 450, "percent_of_heat": 2.0}], "heat_capacity_weighted_anharmonic_linewidth_percent_of_frequency": 0.99, "cubic_forces_at_classical_thermal_displacements_percent_of_harmonic": 21, "four_phonon_percent_of_heat_carrying_phonons_scattering": 16, "tunnelling_percent_of_conductivity": 1}, "ground_state": {"method": "r²SCAN+rVV10", "program": "dft", "energy_above_hull_meV_per_atom": 5, "magnetic_order": "none"}, "notes_on_the_results": {"notes": ["The conductivity would be 21% higher without four-phonon scattering, and 1% lower in the relaxation-time approximation.", "Our own correction for the longest sound waves, which phono3py's mesh samples poorly, gives 12% of the conductivity.", "By the fitted force constants, the lowest optical mode at Γ is 56 cm⁻¹, moving the atoms mostly perpendicular to c, with 55% of its kinetic energy on Te, 23% on Zn and 16% on Cu; and the lowest mode of the waves that double the cell, at q = (1/2, 1/2, 0), is 41 cm⁻¹, moving the atoms mostly perpendicular to c, with 61% of its kinetic energy on Te and 39% on Zn.", "A separate calculation of its harmonic spectrum, by frozen waves, found no imaginary mode at its own wavevectors."]}, "run_times": {"this_property": ["Drawing of randomly displaced supercells: 1 s on 4 vCPUs (AMD EPYC).", "r²SCAN+rVV10 single point, 128 runs: from 8 s (32 atoms, 2×2×2 k-mesh) to 32 s (40 atoms, 9 k-points) on 16 vCPUs, summing to 29 min.", "r²SCAN+rVV10 single point, 16 runs (24 atoms, 9 k-points): 21 to 25 s each on 4 vCPUs (AMD EPYC), summing to 6.2 min.", "r²SCAN DFPT permittivity and Born charges with their ground state (8 atoms, 5×5×5 k-mesh, 8×8×8 k-mesh for the density and further k-points of its own for the field's response): 6.5 min on 4 vCPUs (AMD EPYC 7R43).", "phono3py and FourPhonon, phonon Boltzmann transport with three-phonon scattering and randomly sampled four-phonon processes, after a fit of force constants to given forces (8 atoms, 1,210 three-phonon q-points): 2.6 min on 16 vCPUs (Intel Xeon).", "Together these used 9.3 vCPU-hours."]}}